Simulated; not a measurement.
{"formula": "LiFeSi2O6", "space_group": "C2/c", "property": "electronic permittivity and Born charges", "method": {"name": "HSE06 perturbation theory, with the ions held, on the structure from r²SCAN+U (U = 2.5 eV on Fe), in its magnetic order", "program": "dft", "known_error": "In our tests of HSE06 on 15 magnetic insulators, beside four in which it gave no value or didn't finish, the electronic permittivity was typically 6% from the measured one, and no crystal's mean error was much over 10%, except in two compounds of Eu, whose values were 20 and 51% too high."}, "notes": ["The indices and the reflectance, at normal incidence, hold well below the gap and above the vibrations, and the polarisability is by Clausius and Mossotti's relation. A single permittivity is a mean over directions, and the single index and the reflectance follow from the mean electronic permittivity. The principal indices are listed lowest first, and the birefringence is their spread.", "Tensors have x along a and y in the plane of a and b, and a Born tensor is that of the atom at its site's listed position, with a row for each direction of the field. An element's sites are numbered in the structure's order.", "The structure's stability wasn't tested in HSE06.", "The remaining notes are on the crystal's structure and ground state.", "In our tests on oxides, the gap in r²SCAN with a U missed measured ones by 0.5 eV on average, and was about as often too wide as too narrow.", "r²SCAN+U can choose the wrong magnetic order, or give one to a crystal that really has none."], "structure": {"cell": {"a": 9.673, "b": 8.712, "c": 5.302, "beta": 110.26}, "sites": [["Li", "4e", 0, 0.2488, 0.25], ["Fe", "4e", 0, 0.6025, 0.25], ["Si", "8f", 0.2025, 0.0894, 0.7336], ["O", "8f", 0.1169, 0.4145, 0.1498], ["O", "8f", 0.1316, 0.2575, 0.666], ["O", "8f", 0.1441, -0.0044, 0.4506]], "relaxed_in": "r²SCAN+U (U = 2.5 eV on Fe)", "starting_structure": "a measured one from the Crystallography Open Database"}, "values": {"electronic_permittivity": 3.18, "refractive_index": 1.78, "principal_refractive_indices": [1.765, 1.785, 1.802], "birefringence": 0.037, "reflectance_below_the_gap": 0.079, "electronic_polarisability_Å3_per_formula_unit": 10.5, "electronic_permittivity_tensor": [[3.24, 0, -0.03], [0, 3.19, 0], [-0.03, 0, 3.12]], "born_charges_e": [{"site": "Li", "mean": 1.12, "tensor": [[0.99, 0, -0.05], [0, 1.12, 0], [0, 0, 1.24]]}, {"site": "Fe", "mean": 3.54, "tensor": [[3.64, 0, -0.26], [0, 3.52, 0], [-0.29, 0, 3.45]]}, {"site": "Si", "mean": 3.56, "tensor": [[3.6, -0.75, 0.12], [-0.34, 3.57, -0.28], [0.13, -0.06, 3.52]]}, {"site": "O1", "mean": -2.02, "tensor": [[-2.3, 0.39, -0.33], [0.36, -1.62, -0.25], [-0.27, -0.18, -2.15]]}, {"site": "O2", "mean": -1.99, "tensor": [[-2.03, 1.08, 0.07], [0.95, -2.53, 0.05], [0.03, 0.07, -1.4]]}, {"site": "O3", "mean": -1.88, "tensor": [[-1.58, 0.32, 0.3], [0.28, -1.75, -0.73], [0.24, -0.73, -2.31]]}]}, "ground_state": {"method": "r²SCAN+U", "program": "dft", "energy_above_hull_meV_per_atom": 0, "magnetic_order": "antiferromagnetic"}, "run_times": {"this_property": ["HSE06 single point (40 atoms, 12 k-points, spin-polarised): 78 s on 16 vCPUs (Intel Xeon).", "HSE06 DFPT permittivity and Born charges with their ground state (40 atoms, 12 k-points, further k-points of its own for the field's response, spin-polarised): 9.6 min on 32 vCPUs (Intel Xeon).", "Together these used 5.4 vCPU-hours."]}}